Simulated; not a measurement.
{"formula": "Sr2CaSnS4", "space_group": "P2/m", "property": "band gap under pressure", "method": {"name": "r²SCAN+rVV10, from cells of slightly less and more volume with the shape and atoms relaxed, at 0 K", "program": "dft", "known_error": "In our tests of r²SCAN on nine mostly stiff crystals without moments, the gap's dE/d ln V was on average 1.0 eV from the measured one and its dE/dP 7 meV per GPa, though a soft crystal's error per GPa can be many times that."}, "notes": ["The slopes leave out spin–orbit coupling, which can change them.", "The remaining notes are on the crystal's structure and ground state.", "The gap in r²SCAN+rVV10 is typically 20 to 30% too narrow, by our tests."], "structure": {"cell": {"a": 7.19, "b": 4.164, "c": 7.246, "beta": 109.43}, "sites": [["Sr", "1a", 0, 0, 0], ["Sr", "1f", 0, 0.5, 0.5], ["Ca", "1e", 0.5, 0.5, 0], ["Sn", "1g", 0.5, 0, 0.5], ["S", "2m", 0.2605, 0, 0.7578], ["S", "2n", 0.2574, 0.5, 0.2473]], "relaxed_in": "r²SCAN+rVV10", "starting_structure": "a calculated one from the Alexandria database"}, "values": {"gap_slope_with_pressure_meV_per_GPa": -99.4, "gap_slope_with_log_volume_eV": 5.76, "least_direct_gap_slope_with_log_volume_eV": 1.32, "hydrostatic_bulk_modulus_GPa": 58.0}, "ground_state": {"method": "r²SCAN+rVV10", "program": "dft", "energy_above_hull_meV_per_atom": 57, "band_gap_eV": 1.95, "band_gap_with_spin_orbit_eV": 1.94, "magnetic_order": "none"}, "notes_on_the_results": {"notes": ["With 2% less and more volume (steps of 0.02 in ln V), and the shape and atoms relaxed, the pressure changes by +1.21 and −1.11 GPa, which is a bulk modulus of 58.0 GPa. Each 1% of volume changes a by 0.34%, b by 0.35% and c by 0.31%, and the angles too.", "The r²SCAN+rVV10 gap changes by −117 meV when squeezed and by +113 meV when stretched, so dE/d ln V is 5.76 eV and dE/dP is −99.4 meV per GPa.", "The least direct gap changes by −29 meV when squeezed and by +24 meV when stretched, so its dE/d ln V is 1.32 eV and its dE/dP is −22.7 meV per GPa."]}, "run_times": {"this_property": ["r²SCAN+rVV10 relaxation in a fixed cell, 7 runs (8 atoms, 200 k-points): from 8 s (1 step) to 21 s (3 steps) on 16 vCPUs (Intel Xeon), summing to 92 s.", "r²SCAN+rVV10 single point with band energies, 3 runs (8 atoms, bands at 56 k-points): from 14 s (54 k-points) to 14 s (48 k-points) on 4 vCPUs (Intel Xeon), summing to 42 s.", "Together these used 27 vCPU-minutes."]}}